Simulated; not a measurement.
{"formula": "CaZn11", "space_group": "I4_1/amd", "property": "phonon spectrum", "method": {"name": "harmonic phonons by finite displacements in r²SCAN", "program": "The DFT code for the forces and phonopy 4.13 for the interpolation, with our own scripts for the force constants and sums", "known_error": "In our tests on crystals that r²SCAN makes metals without moments, the entropy at 298 K was typically 2% from the measured one and at worst 13% too low (13 crystals), the highest optical frequency at Γ, without any longitudinal shift, typically 4% and at worst 14% (14), and the zone's boundary wasn't tested."}, "notes": ["The force constants are from frozen waves at 4 distinct wavevectors, on a superlattice that is at least 13 Å across.", "The electrons are smeared by 0.15 eV, which weakens any anomaly that comes from the Fermi surface.", "The sums over the modes are given whether or not the crystal survives to each temperature, and leave out anharmonicity, thermal expansion and the electrons' part.", "The k-points can move a metal's low modes far: in our tests a denser mesh raised one by half in one metal, and made a large imaginary one real in another.", "An instability that the Fermi surface causes between the calculated wavevectors could be missed, as could a weak one to a uniform strain.", "The Debye temperature is that of a Debye spectrum with the same mean frequency, and can lie far from the usual one, which rests on the sound waves.", "The dispersion's lines are in the reciprocal axes of the conventional cell, and run from Γ up to the wave that doubles the primitive cell. A point with * is interpolated, which is least sure for the lowest branches, and can make a real mode imaginary.", "Wavevectors q are in the reciprocal axes of the conventional cell. After ≡ comes the shortest equivalent one."], "values": {"has_imaginary_modes": false, "highest_frequency_cm-1": 237, "optical_frequencies_at_gamma_cm-1": [52, 74, 75, 77, 77, 81, 84, 85, 86, 86, 92, 94, 94, 98, 98, 101, 103, 109, 109, 111, 112, 116, 117, 117, 118, 122, 122, 124, 124, 124, 126, 128, 129, 139, 139, 145, 145, 145, 147, 151, 151, 159, 160, 160, 161, 161, 168, 169, 173, 174, 176, 177, 177, 177, 179, 189, 189, 207, 207, 209, 212, 213, 216, 216, 222, 226, 232, 232, 232], "frequencies_at_zone_boundary_cm-1": {"q = (0, 0, 1) ≡ (1, 0, 0)": [45, 45, 54, 54, 71, 71, 77, 77, 83, 83, 84, 84, 91, 91, 99, 99, 99, 99, 107, 107, 113, 113, 113, 113, 115, 115, 119, 119, 124, 124, 127, 127, 129, 129, 136, 136, 138, 138, 144, 144, 144, 144, 147, 147, 151, 151, 153, 153, 156, 156, 171, 171, 179, 179, 181, 181, 183, 183, 189, 189, 210, 210, 212, 212, 222, 222, 226, 226, 226, 226, 230, 230], "q = (1/2, 0, 1/2)": [47, 57, 68, 68, 70, 72, 80, 81, 82, 85, 87, 89, 90, 92, 95, 97, 98, 101, 102, 105, 108, 111, 112, 115, 116, 117, 120, 120, 121, 124, 126, 129, 132, 134, 135, 137, 140, 140, 140, 141, 146, 148, 150, 152, 153, 154, 159, 160, 164, 166, 169, 172, 173, 176, 176, 176, 176, 180, 189, 190, 191, 196, 198, 205, 216, 224, 224, 225, 234, 235, 235, 237], "q = (1/2, 1/2, 0)": [49, 49, 54, 54, 69, 69, 74, 74, 87, 87, 89, 89, 94, 94, 95, 95, 100, 100, 102, 102, 108, 108, 110, 110, 114, 114, 115, 115, 123, 123, 125, 125, 134, 134, 135, 135, 139, 139, 142, 142, 145, 145, 147, 147, 153, 153, 156, 156, 168, 168, 170, 170, 174, 174, 179, 179, 185, 185, 187, 187, 209, 209, 211, 211, 217, 217, 224, 224, 229, 229, 230, 230]}, "dispersion_cm-1": {"(ζ, 0, 0)": {"ζ = 0": [0, 0, 0, 52, 74, 75, 77, 77, 81, 83, 85, 86, 86, 92, 94, 94, 98, 98, 101, 103, 109, 109, 111, 112, 116, 117, 117, 118, 122, 122, 124, 124, 124, 126, 128, 129, 139, 139, 145, 145, 145, 147, 151, 151, 159, 160, 160, 161, 161, 168, 169, 173, 174, 176, 177, 177, 177, 179, 189, 189, 207, 207, 209, 212, 213, 216, 216, 222, 226, 232, 232, 232], "ζ = 1/2*": [37, 38, 56, 63, 68, 70, 74, 75, 80, 84, 85, 89, 89, 92, 94, 95, 97, 100, 104, 106, 106, 110, 110, 111, 115, 116, 117, 120, 121, 122, 127, 129, 130, 131, 132, 135, 138, 140, 141, 143, 145, 146, 150, 151, 154, 154, 155, 156, 160, 166, 166, 171, 176, 177, 178, 178, 181, 187, 188, 189, 208, 209, 209, 212, 216, 219, 220, 224, 228, 230, 230, 231], "ζ = 1": [45, 45, 54, 54, 71, 71, 77, 77, 83, 83, 84, 84, 91, 91, 99, 99, 99, 99, 107, 107, 113, 113, 113, 113, 115, 115, 119, 119, 124, 124, 127, 127, 129, 129, 136, 136, 138, 138, 144, 144, 144, 144, 147, 147, 151, 151, 153, 153, 156, 156, 171, 171, 179, 179, 181, 181, 183, 183, 189, 189, 210, 210, 212, 212, 222, 222, 226, 226, 226, 226, 230, 230]}, "(ζ, ζ, 0)": {"ζ = 0": [0, 0, 0, 52, 74, 75, 77, 77, 81, 83, 85, 86, 86, 92, 94, 94, 98, 98, 101, 103, 109, 109, 111, 112, 116, 117, 117, 118, 122, 122, 124, 124, 124, 126, 128, 129, 139, 139, 145, 145, 145, 147, 151, 151, 159, 160, 160, 161, 161, 168, 169, 173, 174, 176, 177, 177, 177, 179, 189, 189, 207, 207, 209, 212, 213, 216, 216, 222, 226, 232, 232, 232], "ζ = 1/4*": [29, 29, 49, 54, 71, 72, 74, 75, 76, 84, 86, 91, 91, 93, 93, 94, 97, 100, 103, 106, 108, 109, 110, 112, 116, 116, 116, 119, 119, 123, 125, 126, 129, 129, 129, 133, 139, 141, 144, 145, 145, 146, 149, 150, 154, 155, 158, 159, 163, 167, 170, 173, 174, 174, 176, 179, 180, 186, 188, 188, 208, 208, 209, 213, 214, 217, 219, 223, 227, 231, 231, 231], "ζ = 1/2": [49, 49, 54, 54, 69, 69, 74, 74, 87, 87, 89, 89, 94, 94, 95, 95, 100, 100, 102, 102, 108, 108, 110, 110, 114, 114, 115, 115, 123, 123, 125, 125, 134, 134, 135, 135, 139, 139, 142, 142, 145, 145, 147, 147, 153, 153, 156, 156, 168, 168, 170, 170, 174, 174, 179, 179, 185, 185, 187, 187, 209, 209, 211, 211, 217, 217, 224, 224, 229, 229, 230, 230]}, "(0, 0, ζ)": {"ζ = 0": [0, 0, 0, 52, 74, 75, 77, 77, 81, 83, 85, 86, 86, 92, 94, 94, 98, 98, 101, 103, 109, 109, 111, 112, 116, 117, 117, 118, 122, 122, 124, 124, 124, 126, 128, 129, 139, 139, 145, 145, 145, 147, 151, 151, 159, 160, 160, 161, 161, 168, 169, 173, 174, 176, 177, 177, 177, 179, 189, 189, 207, 207, 209, 212, 213, 216, 216, 222, 226, 232, 232, 232], "ζ = 1/2*": [52, 52, 70, 72, 73, 75, 75, 77, 77, 86, 87, 88, 88, 88, 97, 97, 99, 99, 99, 108, 108, 111, 113, 115, 116, 120, 120, 123, 124, 124, 126, 126, 127, 127, 136, 136, 138, 139, 139, 148, 148, 148, 153, 153, 153, 155, 160, 160, 162, 166, 166, 170, 170, 172, 176, 176, 184, 185, 185, 186, 192, 198, 198, 201, 215, 224, 226, 226, 233, 235, 235, 237], "ζ = 1": [45, 45, 54, 54, 71, 71, 77, 77, 83, 83, 84, 84, 91, 91, 99, 99, 99, 99, 107, 107, 113, 113, 113, 113, 115, 115, 119, 119, 124, 124, 127, 127, 129, 129, 136, 136, 138, 138, 144, 144, 144, 144, 147, 147, 151, 151, 153, 153, 156, 156, 171, 171, 179, 179, 181, 181, 183, 183, 189, 189, 210, 210, 212, 212, 222, 222, 226, 226, 226, 226, 230, 230]}}, "density_of_states": {"bin_width_cm-1": 20, "percent_of_modes": [0, 0, 3, 7, 13, 14, 14, 14, 12, 8, 5, 10]}, "mean_frequency_cm-1": 140, "mean_frequency_by_element_cm-1": {"Ca": 155, "Zn": 139}, "debye_temperature_of_the_mean_frequency_K": 269, "widest_gap_cm-1": 0, "zero_point_energy_meV_per_atom": 26.1, "vibrational_free_energy_meV_per_atom": {"50 K": 25, "100 K": 21, "200 K": -1, "298 K": -34, "600 K": -179, "1000 K": -432}, "vibrational_entropy_J_per_K_mol_atoms": {"50 K": 4.0, "100 K": 13.3, "200 K": 27.6, "298 K": 37.0, "600 K": 54.0, "1000 K": 66.7}, "isochoric_heat_capacity_J_per_K_mol_atoms": {"50 K": 8.7, "100 K": 17.8, "200 K": 22.7, "298 K": 23.9, "600 K": 24.7, "1000 K": 24.8}, "isochoric_specific_heat_at_298_K_J_per_g_K": 0.378, "mean_on_site_force_constant_N_per_m": {"Ca": 59, "Zn": 84}, "rms_displacement_along_one_axis_at_298_K_Å": {"Ca": 0.097, "Zn": 0.099}, "rms_displacement_along_one_axis_at_0_K_Å": {"Ca": 0.053, "Zn": 0.047}, "rms_displacement_by_axis_at_298_K_Å": {"Ca": {"c": 0.094, "perpendicular to c": 0.098}, "Zn": {"c": 0.096, "perpendicular to c": 0.101}}}, "structure": {"origin_choice": 2, "cell": {"a": 10.511, "c": 6.728}, "sites": [["Ca", "4a", 0, 0.75, 0.125], ["Zn", "4b", 0, 0.25, 0.375], ["Zn", "8d", 0, 0, 0.5], ["Zn", "32i", 0.1217, 0.0441, 0.1792]], "relaxed_in": "r²SCAN", "starting_structure": "a calculated one from the Materials Project"}, "ground_state": {"method": "r²SCAN", "program": "dft", "energy_above_hull_meV_per_atom": 3, "magnetic_order": "none"}, "notes_on_the_results": {"notes": ["The zone's boundary is listed only where a wave doubles the cell. The softest mode there has 100% of its kinetic energy on Zn. Zn moves furthest.", "The spectrum has no gap wider than 6 cm⁻¹."]}, "run_times": {"this_property": ["r²SCAN single point, 51 runs: from 19 s (24 atoms, 256 k-points) to 5.4 min (48 atoms, 128 k-points) on 16 vCPUs, summing to 2.0 h.", "phonopy, phonon spectrum and thermal properties from given force constants (24 atoms): 3 s on 4 vCPUs (AMD EPYC).", "phonopy, phonon density of states from given force constants (24 atoms): 2 s on 4 vCPUs (AMD EPYC).", "phonopy, phonon dispersion from given force constants (24 atoms): 2 s on 4 vCPUs (AMD EPYC).", "Together these used 32 vCPU-hours."]}}